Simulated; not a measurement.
{"formula": "CaMoO3", "space_group": "Pnma", "property": "vacancy", "of": {"defect": "O vacancy", "site": ["O", "8d", 0.2102, 0.5517, 0.6932], "charge": 0}, "method": {"name": "r²SCAN+U (U = 2.7 eV on Mo) supercell, relaxed in a fixed cell", "program": "dft"}, "notes": ["It is in an antiferromagnetic supercell of 80 atoms that repeats every 11.0 Å.", "With a U, the energy of elemental O has a shift that is fitted to measured formation enthalpies.", "In the compound the chemical potential of O is at most its element's, and wherever it is lower, the vacancy costs less by as much.", "Only the neutral defect was calculated, though in a crystal with a gap a charged one may cost less.", "An element's sites are numbered in the order in which the structure lists them.", "The remaining notes are on the crystal's structure and ground state.", "A real form can lie above another if it is made at high pressure or temperature. DFT can also misrank two forms, as r²SCAN puts rutile above anatase, and hcp Co above bcc.", "The gap in r²SCAN+U may be too narrow, but a U on Mo or W can also open a gap in a crystal that is really a metal.", "r²SCAN+U can choose the wrong magnetic order, or give one to a crystal that really has none."], "caution": "The crystal's structure or ground state is in some doubt; see the notes after the results.", "structure": {"cell": {"a": 5.666, "b": 7.728, "c": 5.479}, "sites": [["Ca", "4c", 0.054, 0.25, 0.4831], ["Mo", "4a", 0, 0, 0], ["O", "4c", 0.47, 0.25, 0.5969], ["O", "8d", 0.2102, 0.5517, 0.6932]], "relaxed_in": "r²SCAN+U (U = 2.7 eV on Mo)", "starting_structure": "a measured one from the Crystallography Open Database"}, "values": {"formation_energy_with_its_atom_put_in_its_element_eV": 5.26, "element_as": "O₂'s fitted energy", "change_of_net_moment_muB": 0.0}, "ground_state": {"method": "r²SCAN+U", "program": "dft", "energy_above_hull_meV_per_atom": 6, "magnetic_order": "antiferromagnetic", "kind_of_order_is_decided_in_this_method": false}, "notes_on_the_results": {"notes": ["Of the sites that DFT relaxed, the cheapest is O2.", "Relaxing moves the nearest atoms: 2 Mo by 0.04 Å inwards on average; 1 Ca by 0.12 Å outwards.", "The crystal's gap in r²SCAN+U is 1.26 eV, and the vacancy leaves no level deep in it, and no free electrons or holes. Its filled levels lie in the valence band or near it, so any electrons that it frees lie that low, which doesn't rule out a deep donor.", "Taken as a simple anion's, the vacancy frees two electrons. A U can hold them on single atoms, so relaxations were started with them on chosen atoms, and with none chosen. In the lowest, they go mainly to 1 Mo at 2.0 Å and 1 Mo at 2.1 Å from the empty site. The moment within those atoms' spheres is 1.2 to 1.5 μB, against 1.0 in the crystal. Of the three starts, two ended in that state. The start on 1 Mo at 2.0 Å and 1 Mo at 4.2 Å ended with them on 1 Mo at 2.0 Å, 1 Mo at 2.1 Å and 1 Mo at 4.2 Å, 0.16 eV higher. Other placements may be lower.", "A learned potential (PET-OMat) gave DFT its first guesses, and found no other low minimum by pushing the atoms around this vacancy. Also relaxed: O1, 0.25 eV higher (its largest move is Mo's 0.16 Å).", "The remaining notes are on the crystal's structure and ground state.", "The crystal lies 6 meV per atom above another structure of this formula, one from the Materials Project in space group P2_1/c, which starts out like this one and relaxes to a lower minimum.", "Against the structure on which the magnetic orders were first compared, the lowest one's relaxation strains the crystal by up to 2.0% and shifts atoms by up to 0.06 Å."]}, "run_times": {"this_property": ["The learned potential PET-OMat, relaxations of a supercell with a vacancy (79 atoms, 2 defect positions): 41 s on 16 vCPUs (Intel Xeon).", "r²SCAN+U relaxation in a fixed cell, 7 runs (8 k-points, spin-polarised): from 2.0 min (79 atoms, 6 steps) to 6.0 min (79 atoms, 8 steps) on 16 vCPUs, summing to 28 min.", "r²SCAN+U single point (20 atoms, 32 k-points, spin-polarised): 15 s on 4 vCPUs (AMD EPYC).", "r²SCAN+U single point, 2 runs (spin-polarised): 11 s (20 atoms, 64 k-points) and 1.8 min (79 atoms, 16 k-points) on 16 vCPUs (AMD EPYC).", "Together these used 8.0 vCPU-hours.", "Its runs, timed or not, include those on the perfect crystal, but not any shared ones behind its element's energy."]}}